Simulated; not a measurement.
{"formula": "La3Ni8Rh", "space_group": "R-3m", "property": "electric field gradients and quadrupole couplings", "method": {"name": "r²SCAN", "program": "our DFT code", "known_error": "In our tests on 74 crystals, none a known magnet or with a U, 83 quadrupole couplings lay typically 10% from the measured ones, but small ones can be far off, and in four salts with nearly degenerate d orbitals Fe's Mössbauer splittings were mostly 1.6 to 3 times too large."}, "notes": ["The gradients are for atoms at rest. Vzz is the tensor's principal value of largest size. A coupling is the size of eQVzz/h, for the isotope's tabulated quadrupole moment Q (Stone, IAEA, INDC(NDS)-0833, 2021). A site's number counts its element's sites in the structure's order.", "The gradients are those of the magnetic state, whose order, uneven filling of the orbitals or slight distortion can give a site a gradient or an asymmetry that the structure's symmetry forbids. Where it makes a site's atoms differ, the largest is given. An NQR line leaves out the hyperfine field of that order, which would split it."], "caution": "Some of these results are doubtful; see the notes after them.", "structure": {"cell": {"a": 5.022, "c": 25.409}, "sites": [["La", "3a", 0, 0, 0], ["La", "6c", 0, 0, 0.1374], ["Ni", "6c", 0, 0, 0.333], ["Ni", "18h", 0.1659, 0.8341, 0.256], ["Rh", "3b", 0, 0, 0.5]], "relaxed_in": "r²SCAN", "starting_structure": "a calculated one from the Open Quantum Materials Database"}, "values": {"sites": {"La1": {"Vzz_1e21_V_per_m2": 14.0, "asymmetry": 0.0, "Vzz_axis": "along c", "isotope": "139La", "quadrupole_coupling_size_MHz": 69.6, "highest_NQR_line_MHz": 14.9}, "La2": {"Vzz_1e21_V_per_m2": -0.38, "asymmetry": 0.0, "Vzz_axis": "along c", "isotope": "139La", "quadrupole_coupling_size_MHz": 1.9, "highest_NQR_line_MHz": 0.407}, "Ni1": {"Vzz_1e21_V_per_m2": -0.14, "asymmetry": 0.0, "isotope": "61Ni", "quadrupole_coupling_size_MHz": 0.56, "highest_NQR_line_MHz": 0.28}, "Ni2": {"Vzz_1e21_V_per_m2": -3.3, "asymmetry": 0.87, "isotope": "61Ni", "quadrupole_coupling_size_MHz": 12.9, "highest_NQR_line_MHz": 7.24}, "Rh": {"Vzz_1e21_V_per_m2": -14.2, "asymmetry": 0.0}}}, "ground_state": {"method": "r²SCAN", "program": "our DFT code", "energy_above_hull_meV_per_atom": 16, "magnetic_order": "ferromagnetic", "kind_of_order_is_decided_in_this_method": false}, "notes_on_the_results": {"notes": ["The gradient at Ni1 and Ni2 is less sure than the known error says. In our repeats of gradients over 0.3 × 10²¹ V/m² that passed our other checks, our DFT code's and VASP's sizes differed by over a quarter at 17 of 48 sites of Ni and 12 of 44 of Ir, against 4% of all others.", "At Ni1, Ni2 and Rh, a coarser mesh of k-points may change the gradient by up to a quarter, or by 0.04 × 10²¹ V/m² where it is small.", "Where the asymmetry is near 1, Vzz's sign and axis say little.", "The remaining notes are on the crystal's structure and ground state.", "The magnetic order is undecided, since the lowest states are too close to rank with confidence. DFT often gives a metal weak moments that the real one lacks, so this one's may not be real."]}, "run_times": {"this_property": ["Our DFT code, r²SCAN single point with electric field gradients, 2 runs (12 atoms, spin-polarised): 30 s (500 k-points) and 50 s (1,323 k-points) on 16 vCPUs (AMD EPYC)."]}}